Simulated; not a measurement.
{"formula": "Ag3AsS4", "space_group": "Pmn2_1", "property": "quasiparticle band gap", "method": {"name": "G₀W₀ from r²SCAN with the DFT code's correction for the incomplete basis, without phonons or spin–orbit coupling, but for the values that name the coupling", "program": "The DFT code, with the basis correction from", "known_error": "In our tests on 29 compounds of Ag, G₀W₀ from r²SCAN with the basis correction and the self-energy's diagonal alone missed 16 measured band gaps by 0.2 eV on average (by 7% in the median) and by 0.4 at worst, and was too wide in 4 and too narrow in 12. It lay from 0.27 eV below to 0.70 eV above the 13 measured optical gaps, which excitons can lower, and differed from them by 9% in the median. Spin–orbit coupling was included in those tests."}, "notes": ["For the gap with spin–orbit coupling, each band edge is moved as the coupling moves it in r²SCAN.", "Excitons absorb light below this gap: by some tens of meV in a covalent semiconductor, by up to several tenths of an eV in an oxide, and by 1 to 4 eV where molecular ions or separate groups, such as NO₂⁻ or VO₄³⁻, hold them."], "values": {"band_gap_eV": 1.75, "gap_type": "direct", "valence_top_at": "Γ", "conduction_bottom_at": "Γ", "least_direct_gap_eV": 1.75, "numerical_error_eV": 0.25, "quasiparticle_weight_at_valence_top": 0.74, "quasiparticle_weight_at_conduction_bottom": 0.77, "gap_between_the_same_states_in_r²SCAN_eV": 0.85, "gap_between_the_same_states_with_bare_exchange_eV": 7.6, "band_gap_with_spin_orbit_eV": 1.74, "least_direct_gap_with_spin_orbit_eV": 1.74}, "structure": {"cell": {"a": 7.817, "b": 6.987, "c": 6.615}, "sites": [["Ag", "2a", 0, 0.1495, 0], ["Ag", "4b", 0.2327, 0.3096, 0.46], ["As", "2a", 0, 0.8143, 0.4792], ["S", "2a", 0, 0.1029, 0.6101], ["S", "2a", 0, 0.8132, 0.1485], ["S", "4b", 0.2294, 0.6592, 0.5839]], "relaxed_in": "r²SCAN", "starting_structure": "a measured one from the Crystallography Open Database"}, "ground_state": {"method": "r²SCAN", "program": "dft", "energy_above_hull_meV_per_atom": 0, "band_gap_eV": 0.85, "magnetic_order": "none"}, "notes_on_the_results": {"notes": ["On 32 k-points, with the screening and the empty bands cut off at 100 eV, G₀W₀'s gap is an unconverged 1.43 eV between the final edge states. Extrapolating the mesh, from 16 and 32 points, changes that by +0.05 eV. The DFT code's own correction for the incomplete basis, taken from two further runs on that finer mesh, one without it and one with it and with the program's own choice of bands and screening cutoff, changes it by +0.27 eV. The numerical error is about ±0.25 eV, mostly from the basis. The basis's share of that error isn't measured for this crystal, but is taken as 40% of the correction, and at least 0.25 eV.", "The compact d levels of Ag converge very slowly with the basis in GW, so where they form a band edge, the gap rests on the DFT code's correction for that basis, and may be off by a few tenths of an eV.", "Spin–orbit coupling changes r²SCAN's gap by under 0.02 eV.", "As is usual, this G₀W₀ takes only the self-energy's diagonal, and linearises the quasiparticle equation. The weights Z are from the runs without the basis correction.", "The DFT code gives the quasiparticle levels and their correction for the basis, and our own scripts extrapolate them in k-points and interpolate them onto a denser mesh of k-points."]}, "run_times": {"this_property": ["G₀W₀@r²SCAN quasiparticle energies with their ground state, 2 runs (16 atoms, 916 bands, 100 eV screening cutoff): 43 s (16 k-points) and 92 s (32 k-points) on 16 vCPUs (AMD EPYC).", "r²SCAN single point with band energies, 2 runs (16 atoms, 72 k-points): 24 s (bands at 1 k-point) and 25 s (bands at 7 k-points) on 4 vCPUs (AMD EPYC).", "G₀W₀@r²SCAN quasiparticle energies without the basis correction, with their ground state (16 atoms, 32 k-points, 916 bands, 100 eV screening cutoff): 9.2 min on 4 vCPUs (Intel Xeon).", "G₀W₀@r²SCAN quasiparticle energies with the basis correction, with their ground state (16 atoms, 32 k-points, 555 bands, 100 eV screening cutoff): 8.1 min on 4 vCPUs (Intel Xeon).", "r²SCAN+SOC single point with band energies (16 atoms, 48 k-points, with a search for the band edges over many further k-points): 34 s on 16 vCPUs (AMD EPYC).", "Together these used 2.0 vCPU-hours."]}}